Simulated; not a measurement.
{"formula": "Ti4Nb2Ge3C3", "space_group": "C2/c", "property": "orbital make-up of the electronic states", "method": {"name": "r²SCAN, with Löwdin's projections of the states", "program": "our DFT code", "known_error": "In our tests on 61 crystals, our DFT code and VASP agreed within 0.05 eV on a centre and 1 point on a share nine times in ten, but another choice of orbitals often changes a share by 10 to 60% of itself, and typically moves a centre by 0.1 eV, or by 0.3 for an early metal's d and 0.7 for a metal's p."}, "notes": ["Our DFT code projects the states on free atoms' orbitals, made orthogonal by Löwdin's method, and our own script averages over energy, so counts and shares are approximate.", "A shell's centre is the mean energy of the middle 80% of its filled states, over all its element's atoms, and its marks are the means around their 10% and 90% points. Its count includes its share of the bonds, so a formally empty shell has one too.", "Energies are from the Fermi level, and states are counted down to −17 eV. A shell may have gaps between its marks, so its centre is a mean and needn't be a level. Weight in a distant band can pull a mark far out, and the centre too.", "Densities of states are of both spins, and are converged to about 5%, except beside narrow peaks and in dips. Those at the Fermi level are averaged over about 0.1 eV, so beside a steep edge they take in its tail.", "The rest of the states lies in shells that aren't named, such as most elements' outer s, or in no orbital, as between the atoms. Most metals' empty p shells aren't projected on, so their neighbours' counts and shares take in part of that weight."], "structure": {"cell": {"a": 9.337, "b": 5.395, "c": 13.317, "beta": 103.48}, "sites": [["Ti", "8f", 0.1132, 0.082, 0.0899], ["Ti", "8f", 0.2194, 0.084, 0.4101], ["Nb", "8f", 0.053, 0.4159, 0.9068], ["Ge", "4e", 0, 0.9325, 0.25], ["Ge", "8f", 0.1747, 0.4085, 0.2499], ["C", "4c", 0.25, 0.25, 0], ["C", "8f", 0.0845, 0.2466, 0.5]], "relaxed_in": "r²SCAN", "starting_structure": "a calculated one from the Open Quantum Materials Database"}, "values": {"filled_shells": {"Ti 3d": {"electrons_per_atom": 2.9, "centre_eV": -2.77, "lower_mark_eV": null, "upper_mark_eV": -0.5}, "Nb 4d": {"electrons_per_atom": 4.1, "centre_eV": -3.42, "lower_mark_eV": null, "upper_mark_eV": -0.7}, "Ge 4s": {"electrons_per_atom": 1.4, "centre_eV": -8.93, "lower_mark_eV": -11.1, "upper_mark_eV": -4.9}, "Ge 4p": {"electrons_per_atom": 2.8, "centre_eV": -3.37, "lower_mark_eV": null, "upper_mark_eV": -1.5}, "C 2p": {"electrons_per_atom": 3.3, "centre_eV": -4.09, "lower_mark_eV": -5.5, "upper_mark_eV": -2.8}}, "states_at_the_fermi_level_per_eV_per_atom": 0.41, "mean_states_per_eV_per_atom_in_ranges_from_the_fermi_level": {"−1.5 to 0 eV": 0.32, "−0.3 to 0 eV": 0.39, "0 to 0.3 eV": 0.47, "0 to 1.5 eV": 0.59}, "shares_at_the_fermi_level_percent": {"Ti 3d": 52, "Nb 4d": 27, "Ge 4p": 13, "C 2p": 4, "Ge 4s": 1, "the rest": 3}, "states_at_the_fermi_level_per_eV_per_atom_of_its_element": {"Ti 3d": 0.64, "Nb 4d": 0.66, "Ge 4s": 0.02, "Ge 4p": 0.22, "C 2p": 0.06}}, "ground_state": {"method": "r²SCAN", "program": "our DFT code", "energy_above_hull_meV_per_atom": 18, "magnetic_order": "none"}, "notes_on_the_results": {"notes": ["Part of Ti 3d lies far down, among the s bands, which pull its lower mark down to −7.2 eV, so that isn't given as a value.", "Part of Nb 4d lies far down, among the s bands, which pull its lower mark down to −8.4 eV, so that isn't given as a value.", "Part of Ge 4p lies far down, among the s bands, which pull its lower mark down to −7.4 eV, so that isn't given as a value.", "Within 1.5 eV of the Fermi level the density of states, per eV and atom and averaged over about 0.1 eV, is highest (0.73) at +1.15 eV. Within 1.5 eV of the Fermi level it is lowest (0.26) at −1.25 eV."]}, "run_times": {"this_property": ["Our DFT code, r²SCAN single point with density of states (24 atoms, 192 k-points, 980-point k-mesh for the density of states): 95 s on 16 vCPUs (AMD EPYC)."]}}